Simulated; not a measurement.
{"guest": "Sb", "face": "Al₃Ta(110)", "about": "Sb in place of Ta, from the face inwards. That bears on whether it gathers at the face of a growing film of Al3Ta, or is buried in it. The face was cut from the crystal with a = 3.85, c = 8.55 Å, with Al outermost.", "method": "Plane-wave PAW DFT in VASP 6.6.1, with its usual datasets at 450 eV. rev-vdW-DF2 made the structures, from the proposals of the learned potential PET-MAD. RPBE, BEEF-vdW and r²SCAN+rVV10 are single points on those, with all lengths scaled to each one's own lattice. The face is an ideal one, in a small cell with no other defect, and energies are electronic unless they say otherwise. The slab is Al42Ta12, 10.8 Å thick with its lowest 18 atoms held, in a cell of 0.70 nm² by 24.4 Å. Its k-mesh is 3×3 for structures and 4×4 shifted for energies, which are extrapolated from a Gaussian smearing of 0.2 eV, and have a dipole correction. The slab's runs have no spin, and each state was tested for a magnet from one start in rev-vdW-DF2. Against rev-vdW-DF2's, lengths are +0.9% in RPBE, +0.2% in BEEF-vdW, -0.5% in r²SCAN+rVV10. The guest is counted from SbH3 less 3/2 H2, in the gas, and the atom that it replaces from solid Ta, which needn't be in equilibrium with this compound.", "search": "One Ta atom was replaced in each of 2 of its planes. At each site, PET-MAD relaxed 32 starts up to 1.5 Å off the site, and DFT the lowest one or two that stayed within 2.4 Å of it and left the other atoms on theirs. Any structure in which whole planes of the film had slid was set aside, even if lower, since these values are for the unfaulted film. The guest may be lower between the atoms, on top of the face, or where a neighbour has filled the site, none of which is sought here, and nor is any barrier.", "known_errors": ["Our check against measurements, mostly quoted ones, had only lone atoms in pure metals, with no halogen and only two on a lattice site. It added the interstitials' zero-point energies. For the deepest H's energy against the enthalpy of solution in the bulk, in 14 cases (H), rev-vdW-DF2 was off by a mean 0.11 eV (24% of their mean size), and by 21% in the changes between them, which met our mark. The first figure is 42% in RPBE, 52% in BEEF-vdW and 23% in r²SCAN+rVV10. For the face's state against the deepest, beside the enthalpy of segregation, in 15 cases (C, S, Si and H), rev-vdW-DF2 was off by a mean 0.29 eV (23% of their mean size), and by 56% in the changes between them, which missed our mark. The first figure is 25% in RPBE, 25% in BEEF-vdW and 30% in r²SCAN+rVV10. Those on a lattice site were off by 0.70 eV (50%) and 0.75 eV (79%), against measurements that we had marked beforehand as weak.", "In random samples, the differences between a case's states and tops moved by a mean 0.01 eV (1% of their mean size) and at most 0.10 eV, in 174 cases, with two more k-points each way in rev-vdW-DF2. Lone atoms' formation energies then moved by a mean 0.01 eV (1% of their mean size) and at most 0.14 eV, in 171 cases. The Bader charges' grid wasn't tested.", "Our DFT code, a second code with its own datasets, differed on the energies between states and tops by a mean 0.02 eV (1% of their mean size) and at most 0.14 eV, in 122 cases, and in r²SCAN+rVV10 by a mean 0.02 eV (1% of their mean size) and at most 0.15 eV, in 122 cases. It didn't repeat the formation energies.", "On lattice sites, a larger slab moved those differences in rev-vdW-DF2 by a mean 0.11 eV (13% of their mean size) and at most 0.53 eV, in 18 cases, and the formation energies by a mean 0.09 eV (5% of their mean size) and at most 0.59 eV, in 20 cases.", "Between the atoms, a larger slab moved those differences in rev-vdW-DF2 by a mean 0.08 eV (4% of their mean size) and at most 0.37 eV, in 9 cases, and the formation energies by a mean 0.05 eV (4% of their mean size) and at most 0.20 eV, in 9 cases.", "With three times the starts, on the same potential, 1 of 119 states and 1 of 15 tops were new or over 0.05 eV lower."], "sites": [{"site_under_the_outermost_atoms_Å": 1.3, "the_guest_lies": "beside or over the vacancy, rather than in it", "formation_energy_eV": {"rev-vdW-DF2": 0.23, "RPBE": 0.73, "BEEF-vdW": 0.55, "r²SCAN+rVV10": 0.76, "range": "0.53 eV, 93% of their mean size", "signs": "agree"}, "energy_over_that_at_4.0_Å_eV": {"rev-vdW-DF2": -1.16, "RPBE": -1.19, "BEEF-vdW": -1.21, "r²SCAN+rVV10": -1.33, "range": "0.17 eV, 14% of their mean size", "signs": "agree"}, "in_rev-vdW-DF2": {"move_off_the_site_Å": 1.96, "height_over_the_clean_face's_outermost_atoms_Å": 0.7, "nearest_neighbours_Å": {"Al": [2.83, 2.83, 2.86, 2.86, 3.09, 3.17]}, "bader_charge_e": -0.79, "largest_move_of_a_film_atom_Å": 0.34, "it_and_its_neighbours_Å": "Sb 0.00 0.00 0.70; Al 2.43 1.35 0.17; Al -2.43 1.35 0.17; Al 2.41 -1.44 0.15; Al -2.41 -1.44 0.15; Al 0.00 2.51 -1.09; Al 0.00 -2.62 -1.09"}}, {"site_under_the_outermost_atoms_Å": 4.0, "the_guest_lies": "beside or over the vacancy, rather than in it", "formation_energy_eV": {"rev-vdW-DF2": 1.39, "RPBE": 1.92, "BEEF-vdW": 1.76, "r²SCAN+rVV10": 2.08, "range": "0.69 eV, 39% of their mean size", "signs": "agree"}, "in_rev-vdW-DF2": {"move_off_the_site_Å": 1.02, "height_over_the_clean_face's_outermost_atoms_Å": -2.95, "nearest_neighbours_Å": {"Al": [2.76, 2.76, 2.76, 2.76, 2.8, 2.93, 2.93], "Ta": [3.13, 3.14]}, "bader_charge_e": -1.25, "largest_move_of_a_film_atom_Å": 0.9, "it_and_its_neighbours_Å": "Sb 0.00 0.00 -2.95; Al 2.29 -1.46 -2.50; Al -2.29 -1.46 -2.50; Al -2.29 1.46 -2.50; Al 2.29 1.46 -2.50; Al 0.00 0.00 -0.15; Al 0.00 -2.75 -3.96; Al 0.00 2.75 -3.96; Ta 0.00 -2.62 -1.23; Ta 0.00 2.62 -1.23"}}], "run_times": ["rev-vdW-DF2 single points on a crystal at several volumes in VASP, 2 runs (1 to 4 atoms): 398 to 444 s each on 16 vCPUs (AMD EPYC).", "RPBE single points on a crystal at several volumes in VASP, 2 runs (1 to 4 atoms): 25 to 73 s each on 16 vCPUs (AMD EPYC).", "BEEF-vdW single points on a crystal at several volumes in VASP, 2 runs (1 to 4 atoms): 386 to 571 s each on 16 vCPUs (AMD EPYC).", "r²SCAN+rVV10 single points on a crystal at several volumes in VASP, 2 runs (1 to 4 atoms): 97 to 232 s each on 16 vCPUs (AMD EPYC).", "a search with the learned potential PET-MAD, 3 runs (54 atoms): 43 to 72 s each on 16 vCPUs (AMD EPYC).", "rev-vdW-DF2 relaxation of a slab in VASP, with the learned potential PET-MAD choosing the steps, 5 runs (54 atoms): 358 to 1,026 s each on 16 vCPUs (AMD EPYC).", "rev-vdW-DF2 single point on a slab in VASP, with Bader's charges by critic2, 3 runs (54 atoms): 340 to 433 s each on 16 vCPUs (AMD EPYC).", "RPBE, BEEF-vdW and r²SCAN+rVV10 single points on a slab in VASP, 3 runs (54 atoms): 1,260 to 1,716 s each on 16 vCPUs (AMD EPYC, Intel Xeon).", "rev-vdW-DF2 test for spin in VASP, 3 runs (54 atoms): 876 to 1,000 s each on 16 vCPUs (AMD EPYC).", "rev-vdW-DF2 relaxation of a molecule, and its single points in four functionals, in VASP, 2 runs (2 to 4 atoms): 132 to 213 s each on 16 vCPUs (AMD EPYC)."]}